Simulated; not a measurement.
{"formula": "Y2MgTe4", "space_group": "C2/m", "property": "Seebeck coefficient against doping and temperature", "of": {"carriers": "holes"}, "method": {"name": "Boltzmann equation at a constant relaxation time, on r²SCAN's bands with spin–orbit coupling and without rVV10", "program": "The DFT code and BoltzTraP2 26.3.1", "known_error": "In our tests on 18 doped crystals with gaps under 1 eV in r²SCAN, it missed 76 measured coefficients by 24 μV/K in the median, and nine in ten by under 100."}, "notes": ["BoltzTraP2 interpolated the bands from 496 k-points that symmetry leaves distinct, and misses further points near the edges by about 1 meV.", "Each mass is that of one parabolic band with as many holes and the same conductivity or Seebeck coefficient. Those are of the holes alone, and count the undoped crystal's own among them.", "The values without an axis are for grains of all orientations side by side. In so low a symmetry the axes are the conductivity's principal ones, which are found anew at each doping and temperature.", "While one sign of carrier conducts, the coefficient depends on how the relaxation time changes with energy, and not on its length. The second set of values has scattering in proportion to the density of states, which in doped crystals missed measurements by more, nearly always falling short, and sometimes had the wrong sign.", "Doping only moves the Fermi level in the static crystal's bands, which is crude at 10²¹ per cm³. Phonon drag and polarons are left out, and whether the crystal can be so doped or so heated isn't calculated.", "The remaining notes are on the crystal's structure and ground state.", "The gap in r²SCAN+rVV10 is typically 20 to 30% too narrow, by our tests.", "With spin–orbit coupling a gap in r²SCAN+rVV10 is usually too narrow, so it needn't be nearer the real one than the gap without."], "caution": "Some of these results are doubtful; see the notes after them.", "values": {"net_doping_per_cm3": [1e+18, 1e+19, 1e+20, 1e+21], "seebeck_coefficient_microvolt_per_K": {"300 K": [418, 236, 112, 32], "600 K": [555, 360, 188, 61], "900 K": [531, 426, 240, 87]}, "seebeck_coefficient_with_scattering_by_density_of_states_microvolt_per_K": {"300 K": [319, 143, 55, 13], "600 K": [449, 258, 110, 27], "900 K": [501, 331, 158, 42]}, "seebeck_coefficient_by_axis_microvolt_per_K": {"best conducting": {"300 K": [405, 222, 104, 36], "600 K": [539, 346, 188, 67], "900 K": [472, 426, 241, 94]}, "second": {"300 K": [431, 248, 110, 32], "600 K": [558, 362, 201, 62], "900 K": [538, 440, 253, 87]}, "third": {"300 K": [422, 244, 121, 26], "600 K": [569, 375, 174, 52], "900 K": [592, 411, 223, 76]}}, "conductivity_over_relaxation_time_1e18_per_ohm_m_s": {"300 K": [0.052, 0.5, 4.4, 37], "600 K": [0.045, 0.45, 4.3, 36], "900 K": [0.048, 0.42, 4.1, 35]}, "conductivity_over_relaxation_time_by_axis_1e18_per_ohm_m_s": {"best conducting": {"300 K": [0.065, 0.6, 4.6, 43], "600 K": [0.049, 0.49, 4.5, 42], "900 K": [0.05, 0.44, 4.3, 40]}, "second": {"300 K": [0.048, 0.47, 4.5, 40], "600 K": [0.045, 0.45, 4.2, 38], "900 K": [0.05, 0.42, 4.2, 37]}, "third": {"300 K": [0.045, 0.42, 4.1, 29], "600 K": [0.042, 0.42, 4.2, 28], "900 K": [0.043, 0.4, 3.8, 27]}}, "undoped_seebeck_coefficient_microvolt_per_K": {"600 K": -38, "900 K": -30}, "undoped_seebeck_coefficient_with_scattering_by_density_of_states_microvolt_per_K": {"600 K": 587, "900 K": 377}, "undoped_seebeck_coefficient_by_axis_microvolt_per_K": {"best conducting": {"600 K": -401, "900 K": -278}, "second": {"600 K": 10, "900 K": 7}, "third": {"600 K": 706, "900 K": 553}}, "undoped_conductivity_over_relaxation_time_1e18_per_ohm_m_s": {"600 K": 0.00042, "900 K": 0.022}, "undoped_conductivity_over_relaxation_time_by_axis_1e18_per_ohm_m_s": {"best conducting": {"600 K": 0.00058, "900 K": 0.032}, "second": {"600 K": 0.00043, "900 K": 0.022}, "third": {"600 K": 0.00025, "900 K": 0.012}}, "undoped_carriers_of_each_sign_per_cm3": {"600 K": 4700000000000000.0, "900 K": 2.6e+17}, "fermi_level_below_the_valence_band_top_eV": {"300 K": [-0.05, 0.01, 0.12, 0.38], "600 K": [-0.18, -0.06, 0.09, 0.37], "900 K": [-0.33, -0.16, 0.04, 0.35]}, "conductivity_mass_in_electron_masses": {"300 K": [0.54, 0.57, 0.64, 0.75], "600 K": [0.62, 0.63, 0.65, 0.78], "900 K": [0.67, 0.67, 0.69, 0.82]}, "seebeck_mass_in_electron_masses": {"300 K": [0.55, 0.61, 0.88, 1.1], "600 K": [0.8, 0.82, 0.93, 1.0], "900 K": [0.92, 0.92, 0.96, 1.0]}, "highest_power_factor_over_relaxation_time_1e10_W_per_m_K2_s": {"300 K": 5.8, "600 K": 18, "900 K": 31}, "doping_at_that_power_factor_per_cm3": {"300 K": 2e+20, "600 K": 3e+20, "900 K": 4e+20}, "seebeck_coefficient_at_that_power_factor_microvolt_per_K": {"300 K": 88, "600 K": 119, "900 K": 139}, "with_a_coefficient_of_at_least_100_microvolt_per_K": {"highest_power_factor_over_relaxation_time_1e10_W_per_m_K2_s": {"300 K": 5.7}, "doping_at_that_power_factor_per_cm3": {"300 K": 1e+20}, "seebeck_coefficient_at_that_power_factor_microvolt_per_K": {"300 K": 101}}, "gap_of_these_bands_eV": 1.0}, "structure": {"cell": {"a": 15.713, "b": 4.3, "c": 7.508, "beta": 118.04}, "sites": [["Y", "4i", 0.2622, 0, 0.2751], ["Mg", "2a", 0, 0, 0], ["Te", "4i", 0.1145, 0, 0.4374], ["Te", "4i", 0.3733, 0, 0.0292]], "relaxed_in": "r²SCAN+rVV10", "starting_structure": "a calculated one from the Alexandria database"}, "ground_state": {"method": "r²SCAN+rVV10", "program": "dft", "energy_above_hull_meV_per_atom": 14, "magnetic_order": "none"}, "notes_on_the_results": {"notes": ["The undoped crystal's own electrons and holes change the coefficient by 10 μV/K or more up to 10¹⁸ per cm³ at 900 K, and the second set's often at heavier doping and lower temperature too. Those values hang on the gap, and on giving electrons and holes the same relaxation time. r²SCAN usually makes a gap too narrow. HSE06 gives these bands a gap of 1.25 eV.", "The bands have a gap of 1.00 eV, against a gap of 1.26 eV without spin–orbit coupling.", "Within 0.3 eV of their top, the valence bands have maxima at Γ (one valley) and at Γ (one valley, 0.09 eV lower).", "The undoped values hang on the gap, and the coefficient above all on the assumption that electrons and holes have the same relaxation time. At 600 and 900 K the two sets disagree even in its sign, so the bands alone don't settle it. At 600 K they hold only for a perfect crystal, since a real one's defects can outnumber so few carriers. At 300 K the gap is too wide for the sums to give them.", "The highest power factor is sought among the dopings of 10¹⁷ to 10²¹ per cm³ that give the coefficient the carriers' own sign, and leave the Fermi level within 0.5 eV of the gap. At 300 K its coefficient is under 100 μV/K in size, so the carriers' own conduction of heat would leave a poor thermoelectric."]}, "run_times": {"this_property": ["r²SCAN single point, 2 runs (7 atoms): 7 s (48 k-points) and 13 s (200 k-points) on 4 vCPUs (AMD EPYC).", "r²SCAN single point with band energies, 2 runs (7 atoms, 48 k-points): 8 s (bands at 13 k-points) and 18 s (bands at 91 k-points) on 4 vCPUs (AMD EPYC).", "r²SCAN+SOC single point with band energies, 3 runs (7 atoms, 48 k-points): from 23 s (bands at 58 k-points) to 63 s (bands at 260 k-points) on 16 vCPUs (Intel Xeon), summing to 2.2 min.", "BoltzTraP2, band interpolation and Boltzmann transport (7 atoms, 7 bands, 496 irreducible k-points): 5 s on 4 vCPUs (AMD EPYC).", "BoltzTraP2, band interpolation and search for valleys (7 atoms, 7 bands, 496 irreducible k-points): 4 s on 4 vCPUs (AMD EPYC).", "Together these used 39 vCPU-minutes."]}}